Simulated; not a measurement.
{"formula": "C16H16N6O8", "space_group": "C2", "property": "relaxed structure and formation energy", "method": {"name": "r²SCAN+rVV10", "program": "dft", "known_error": "On molecular and organic crystals with hydrogen in our tests, none with a Hubbard U, it put 14 formation energies 0.1 eV per atom below their measured enthalpies, and made volumes 5% too small, on average. Its competing phases and elements may have used any of our builds. Put on one zero, their energies agreed within 0.13 meV per atom in nine of ten, but about one magnetic run in fifty ended in another state."}, "notes": ["The hull is built from a list of measured and predicted phases of these elements, in the same method. Most of those were relaxed by a learned potential and then loosely by DFT, which in a few left the potential's cell as it was.", "The formation energy leaves out zero-point energy, which matters with so much hydrogen, and in our tests those of compounds rich in N–H bonds lay 0.06 to 0.19 eV per atom below their measured enthalpies.", "The cohesive energy is relative to free atoms, and not to free molecules.", "An organic compound can lie far above the hull and still keep, since its bonds change only over high barriers.", "The groups are judged by their atoms' distances, and leave out bonds to metals.", "A label such as C1 counts that element's sites, in the structure's order.", "The formation energy is relative to graphite, H₂ molecules, O₂ molecules and N₂ molecules.", "Our list of phases has no other structure of this formula, so none was compared.", "In a crystal of molecules, the gap in r²SCAN+rVV10 was typically 35 to 45% narrower than by G₀W₀ in our tests."], "structure": {"cell": {"a": 12.465, "b": 7.516, "c": 10.092, "beta": 114.06}, "sites": [["C", "4c", 0.0164, 0, 0.1943], ["C", "4c", 0.046, 0.9823, 0.9667], ["C", "4c", 0.1021, 0.9304, 0.4269], ["C", "4c", 0.1041, 0.1158, 0.4138], ["C", "4c", 0.1496, 0.8472, 0.5615], ["C", "4c", 0.1521, 0.2261, 0.5343], ["C", "4c", 0.2011, 0.9567, 0.6815], ["C", "4c", 0.2022, 0.1427, 0.6683], ["H", "4c", 0.0256, 0.7332, 0.2575], ["H", "4c", 0.0324, 0.2794, 0.2243], ["H", "4c", 0.1025, 0.0994, 0.0071], ["H", "4c", 0.1466, 0.7045, 0.5734], ["H", "4c", 0.1514, 0.3694, 0.5233], ["H", "4c", 0.19, 0.8467, 0.0133], ["H", "4c", 0.2405, 0.8973, 0.7885], ["H", "4c", 0.2443, 0.2221, 0.7653], ["O", "4c", 0.0119, 0.5042, 0.7774], ["O", "4c", 0.1093, 0.8232, 0.0031], ["O", "4c", 0.1605, 0.3719, 0.9438], ["O", "4c", 0.1901, 0.5831, 0.8158], ["N", "4c", 0.047, 0.8645, 0.2872], ["N", "4c", 0.0509, 0.1526, 0.267], ["N", "4c", 0.1224, 0.4884, 0.8461]], "relaxed_in": "r²SCAN+rVV10", "before_relaxation": {"source": "a measured one from the Crystallography Open Database", "space_group": "C2", "cell": {"a": 13.12, "b": 7.596, "c": 10.391, "beta": 116.36}, "sites": [["C", "4c", 0.0165, 0, 0.1906], ["C", "4c", 0.0442, 0.9851, 0.9713], ["C", "4c", 0.0984, 0.9287, 0.4208], ["C", "4c", 0.1023, 0.109, 0.4082], ["C", "4c", 0.1444, 0.8436, 0.551], ["C", "4c", 0.1525, 0.2166, 0.531], ["C", "4c", 0.1969, 0.9477, 0.6713], ["C", "4c", 0.201, 0.1289, 0.6586], ["H", "4c", 0.0284, 0.7568, 0.2574], ["H", "4c", 0.0429, 0.2491, 0.227], ["H", "4c", 0.0962, 0.0848, 0.0115], ["H", "4c", 0.1403, 0.722, 0.5576], ["H", "4c", 0.1526, 0.3388, 0.5254], ["H", "4c", 0.1677, 0.8387, 0.0042], ["H", "4c", 0.2297, 0.896, 0.7618], ["H", "4c", 0.2391, 0.1945, 0.7421], ["O", "4c", 0.0206, 0.5036, 0.7723], ["O", "4c", 0.1054, 0.8266, 0.0099], ["O", "4c", 0.1675, 0.3746, 0.9326], ["O", "4c", 0.1887, 0.58, 0.8068], ["N", "4c", 0.0429, 0.8643, 0.281], ["N", "4c", 0.0509, 0.1467, 0.2633], ["N", "4c", 0.1257, 0.4864, 0.8373]]}}, "values": {"formation_energy_eV_per_atom": -0.246, "energy_above_hull_meV_per_atom": 350, "cohesive_energy_eV_per_atom": 4.86, "band_gap_eV": 3.5, "gap_is_direct": true, "least_direct_gap_eV": 3.5, "density_g_per_cm3": 1.62, "volume_Å3_per_atom": 9.38, "magnetic_order": "none", "covalent_groups_of_non_metals_per_formula_unit": {"C16H16N4O2": 1, "NO3": 2}, "dimensions_of_bonding": 0, "is_polar": true, "nearest_neighbours_Å": {"H–O": 0.98, "H–N": 1.03, "C–H": 1.08, "O–N": 1.23, "C–N": 1.33}, "neighbours": {"C1": "2 N at 1.33 Å (110° apart) and 1 C at 1.49 Å", "C2": "1 H at 1.10 Å, 1 O at 1.40 Å and 2 C at 1.49 and 1.55 Å", "C3 and C4": "1 N at 1.38 Å and 2 C at 1.39 to 1.40 Å", "C5, C6, C7 and C8": "1 H at 1.08 Å and 2 C at 1.39 to 1.40 Å (C–C–C 116 to 122°)", "H1 and H2": "1 N at 1.03 Å, facing 1 O at 1.78 Å (N–H···O 154 to 175°)", "H3, H4, H5, H7 and H8": "1 C at 1.08 to 1.10 Å", "H6": "1 O at 0.98 Å, facing 1 O at 1.74 Å (O–H···O 171°)", "O1, O3 and O4": "1 N at 1.23 to 1.27 Å", "O2": "1 H at 0.98 Å and 1 C at 1.40 Å", "N1 and N2": "1 H at 1.03 Å and 2 C at 1.33 to 1.38 Å (C–N–C 109°)", "N3": "3 O (1 at 1.23, 1 at 1.26 and 1 at 1.27 Å)"}, "lowest_mixture_of_other_formulas": [{"formula": "NH4HCO3", "space_group": "Pccn", "share_of_atoms": 0.435, "formation_energy_eV_per_atom": -0.965, "structure_is_from": "the Materials Project"}, {"formula": "C", "share_of_atoms": 0.283}, {"formula": "NH4CH2O2N", "space_group": "Ibam", "share_of_atoms": 0.239, "formation_energy_eV_per_atom": -0.731, "structure_is_from": "the Materials Project"}, {"formula": "N2", "space_group": "P4_2/mnm", "share_of_atoms": 0.043, "formation_energy_eV_per_atom": -0.047, "structure_is_from": "the Materials Project"}], "energy_above_that_mixture_meV_per_atom": 350}, "measured": ["Measured at 295 K: a = 13.120 Å, b = 7.596 Å, c = 10.391 Å and β = 116.36° (Shen et al., Acta Crystallographica E, 2006; COD 2210515). The relaxed volume is 7.0% smaller. In the measured cell, the relaxed fractional coordinates put every atom but H within 0.19 Å of its measured place, and every H within 0.29 Å. A measured place of H is often rough, above all where it was found with X-rays, which hardly see H and put it too near the atom that it is bonded to.", "Measured: volume 10.09 Å³/atom (295 K, diffraction)."], "notes_on_the_results": {"notes": ["DFT reaches this structure both by itself and after a learned potential has taken the relaxation's first steps. No distortion of lower symmetry was looked for, except any that an order of spins or orbitals brings, so the crystal may be unstable against one.", "Its volume ends 7% smaller than in the measured structure from which it began. The calculation leaves out thermal and zero-point expansion.", "The strongest bonds, judged by their lengths, form separate C₁₆H₁₆O₂N₄ and NO₃ groups, and the shortest contact between those is H–O at 1.74 Å. Between atoms other than H it is O–O at 2.72 Å.", "No moments survive from a start with parallel spins.", "The band gap is direct, at the zone-boundary point k = (1, 0, 0). The valence bands are as high at the zone-boundary point k = (1, 0, −0.5), to within 0.01 eV. Here k is in the reciprocal axes of the conventional cell."]}, "run_times": {"relaxation_and_ground_state": ["The learned potential PET-MAD, first guess at the structure, which DFT may not use (46 atoms): 33 s on 4 vCPUs (AMD EPYC).", "r²SCAN+rVV10 single point, 2 runs (46 atoms, spin-polarised): 11 s (18 k-points) and 24 s (24 k-points) on 16 vCPUs.", "r²SCAN+rVV10 relaxation, 4 runs (46 atoms): from 10 s (18 k-points, 3 steps) to 34 s (18 k-points, 12 steps) on 16 vCPUs (AMD EPYC), summing to 90 s.", "r²SCAN+rVV10 single point with band energies, 2 runs (46 atoms, 24 k-points): 10 s (bands at 10 k-points) and 25 s (bands at 62 k-points) on 16 vCPUs (AMD EPYC).", "Together these used 45 vCPU-minutes."]}}